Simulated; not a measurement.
{"formula": "CaTa2Al4", "space_group": "I4/mmm", "property": "plasma frequency and Fermi velocity", "method": {"name": "r²SCAN", "program": "The DFT code and BoltzTraP2 26.3.1", "known_error": "In our tests on 28 metals, its plasma frequencies missed the measured ones by 13% in the median and were mostly too high, most of all in the magnets Fe and FeSn, at 1.7 and 2.6 times the measured."}, "notes": ["BoltzTraP2 interpolated the bands from 405 irreducible k-points. The sums over the Fermi surface are at 300 K, without spin–orbit coupling. The plasma frequency is Drude's, unscreened. All electrons are taken to have one mean free path λ, which isn't calculated. Correlations that make electrons heavier are left out."], "structure": {"cell": {"a": 6.936, "c": 5.44}, "sites": [["Ca", "2a", 0, 0, 0], ["Ta", "4d", 0, 0.5, 0.25], ["Al", "8h", 0.301, 0.301, 0]], "relaxed_in": "r²SCAN", "starting_structure": "a calculated one from the Alexandria database"}, "values": {"plasma_frequency_eV": 4.03, "rms_fermi_velocity_1e5_m_per_s": 4.68, "resistivity_times_mean_free_path_1e-16_ohm_m2": 15.7, "lowest_plasma_frequency_eV": 3.59, "highest_plasma_frequency_eV": 4.8, "resistivity_times_mean_free_path_along_best_axis_1e-16_ohm_m2": 11.1, "resistivity_times_mean_free_path_along_worst_axis_1e-16_ohm_m2": 19.9}, "ground_state": {"method": "r²SCAN", "program": "dft", "energy_above_hull_meV_per_atom": 69, "magnetic_order": "none"}, "notes_on_the_results": {"notes": ["The plasma frequency is 3.59 eV in the ab plane and 4.80 along c, with a root mean square of 4.03. On their own k-mesh, these sums have 0.53 states per eV and atom at the Fermi level.", "The resistivity times λ is 19.9 × 10⁻¹⁶ Ω m² in the ab plane and 11.1 along c, with a harmonic mean of 15.7."]}, "run_times": {"this_property": ["r²SCAN single point with band energies, 2 runs (7 atoms, 7×7×7 k-mesh): 5 s (bands at 75 k-points) and 6 s (bands at 150 k-points) on 4 vCPUs (AMD EPYC).", "r²SCAN single point with band energies, 3 runs (7 atoms, 7×7×7 k-mesh): from 6 s (bands at 405 k-points) to 9 s (bands at 320 k-points) on 16 vCPUs (AMD EPYC), summing to 24 s.", "BoltzTraP2, band interpolation and Boltzmann transport, 3 runs (7 atoms, 6 bands): from 6 s (75 irreducible k-points) to 8 s (405 irreducible k-points) on 4 vCPUs (AMD EPYC), summing to 21 s.", "Together these used 8.5 vCPU-minutes."]}}